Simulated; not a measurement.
{"formula": "Zn2NCl", "space_group": "Pna2_1", "property": "dielectric response", "method": {"name": "r²SCAN perturbation theory, at 0 K", "program": "dft", "known_error": "In our tests against measurements, in r²SCAN, electronic permittivities of main-group and closed-shell compounds were typically 4% too high (65 crystals), and static ones under 20 were 4% off (85, mostly measured at room temperature)."}, "notes": ["The indices and the reflectance, at normal incidence, hold well below the gap and above the vibrations, and the polarisability is by Clausius and Mossotti's relation. A single permittivity is a mean over directions, and the single index and the reflectance follow from the mean electronic permittivity. The principal indices are listed lowest first, and the birefringence is their spread.", "Tensors have x along a and y in the plane of a and b, and a Born tensor is that of the atom at its site's listed position, with a row for each direction of the field. An element's sites are numbered in the structure's order.", "The listed frequencies are harmonic, at Γ and transverse, with each degenerate set given once, and a negative one is imaginary. Stability away from Γ wasn't calculated.", "The static permittivity is for a cell that keeps its shape, so it leaves out any part from a piezoelectric strain.", "The remaining notes are on the crystal's structure and ground state.", "The gap in r²SCAN is typically 20 to 30% too narrow, by our tests."], "caution": "Some of these results are doubtful; see the notes after them.", "values": {"static_permittivity": 18.1, "electronic_permittivity": 4.34, "ionic_permittivity": 13.8, "refractive_index": 2.08, "principal_refractive_indices": [2.056, 2.092, 2.103], "birefringence": 0.047, "reflectance_below_the_gap": 0.124, "electronic_polarisability_Å3_per_formula_unit": 8.48, "static_permittivity_tensor": [[10.3, 0, 0], [0, 11.0, 0], [0, 0, 33.2]], "electronic_permittivity_tensor": [[4.23, 0, 0], [0, 4.38, 0], [0, 0, 4.42]], "born_charges_e": [{"site": "Zn1", "mean": 1.66, "tensor": [[1.34, 0.3, 0], [0.29, 1.56, -0.31], [-0.01, -0.34, 2.08]]}, {"site": "Zn2", "mean": 1.97, "tensor": [[2.12, -0.02, 0.04], [-0.08, 2.13, 0.11], [0.02, 0.07, 1.65]]}, {"site": "N", "mean": -2.02, "tensor": [[-2.05, -0.11, -0.03], [0.08, -1.99, -0.05], [0.05, 0.08, -2.03]]}, {"site": "Cl", "mean": -1.6, "tensor": [[-1.41, -0.13, 0.04], [-0.12, -1.7, -0.08], [0.05, -0.07, -1.7]]}], "infrared_active_frequencies_cm-1": [28, 60, 61, 74, 79, 92, 97, 109, 111, 117, 118, 129, 137, 149, 156, 162, 180, 181, 183, 189, 196, 204, 276, 349, 587, 601, 629, 640, 645, 654, 682, 699, 726], "permittivity_that_each_adds": [0.65, 0.0, 8.54, 0.17, 0.14, 0.0, 0.16, 1.48, 0.05, 1.15, 0.0, 0.02, 0.0, 0.0, 0.0, 0.03, 0.04, 0.45, 0.01, 0.19, 0.0, 0.11, 0.03, 0.01, 0.01, 0.15, 0.0, 0.01, 0.0, 0.12, 0.05, 0.04, 0.15], "other_optical_frequencies_cm-1": [-8, 49, 72, 113, 132, 141, 151, 188, 258, 582, 654, 716], "highest_polar_longitudinal_frequency_cm-1": 765}, "structure": {"cell": {"a": 6.117, "b": 7.412, "c": 5.95}, "sites": [["Zn", "4a", 0.0169, 0.0263, 0], ["Zn", "4a", 0.1096, 0.6671, 0.1895], ["N", "4a", 0.082, 0.1288, 0.7237], ["Cl", "4a", 0.0856, 0.615, 0.733]], "relaxed_in": "r²SCAN", "starting_structure": "a calculated one from the Materials Project"}, "ground_state": {"method": "r²SCAN", "program": "dft", "energy_above_hull_meV_per_atom": 0, "magnetic_order": "none"}, "notes_on_the_results": {"notes": ["Of the 13.8 that the ions add to the mean permittivity, 8.54 comes from the vibration at 61 cm⁻¹ (kinetic energy 67% Cl and 32% Zn), 1.48 from that at 109 cm⁻¹ (70% Cl and 30% Zn) and 1.15 from that at 117 cm⁻¹ (63% Cl and 36% Zn).", "The lowest optical vibration's kinetic energy is 96% Zn, and the highest one's 80% N and 20% Zn.", "The lowest frequency is too near zero to tell whether the crystal would distort, since for such a vibration a real one under 20 cm⁻¹ can't be told from an imaginary one.", "By site, the lowest vibration's kinetic energy is 94% Zn1."]}, "run_times": {"this_property": ["r²SCAN DFPT Γ-point phonons, permittivity and Born charges with their ground state (16 atoms, 72 k-points, further k-points of its own for the field's response): 3.7 min on 16 vCPUs (AMD EPYC)."]}}